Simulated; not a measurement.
{"formula": "Co3OF5", "space_group": "Amm2", "property": "Bader charges", "method": {"name": "r²SCAN+U (U = 2.3 eV on Co), with Bader's analysis of the density", "program": "our DFT code", "known_error": "In our tests on over 100 crystals, our DFT code's and VASP's mean charges of an element differed by 0.01 e in the median, and by about 0.3 e at most, in perchlorates, where our DFT code's match a calculation with all the electrons."}, "notes": ["Sites are numbered by element in the order of the structure's list, and are given only where an element's atoms differ by 0.05 e or more.", "A Bader charge is not an oxidation state: in a salt it's usually smaller, and in an alloy it also counts how the atoms share the space.", "Our own script averages the atoms' charges, and gives any maximum of the density on a bond between two like atoms of a non-metal or metalloid to those atoms.", "The remaining notes are on the crystal's structure and ground state.", "In our tests on five chlorides and bromides, the gap in r²SCAN with a U was up to 1.5 eV too narrow. We have tested no fluoride, whose gap may be several eV too narrow.", "r²SCAN+U can choose the wrong magnetic order, or give one to a crystal that really has none."], "values": {"mean_charges_e": {"Co": 1.63, "O": -1.05, "F": -0.77}, "charges_of_unlike_sites_e": {"Co1": 1.55, "Co2": 1.55, "Co3": 1.55, "Co4": 1.79}, "mean_basin_volumes_Å3": {"Co": 8.8, "O": 12.9, "F": 12.4}}, "structure": {"cell": {"a": 9.428, "b": 6.697, "c": 6.422}, "sites": [["Co", "2a", 0, 0, 0], ["Co", "2b", 0.5, 0, 0.4996], ["Co", "4c", 0.1738, 0, 0.5], ["Co", "4c", 0.334, 0, 0.0365], ["O", "4c", 0.3357, 0, 0.3071], ["F", "2a", 0, 0, 0.3066], ["F", "2a", 0, 0, 0.6928], ["F", "4c", 0.3366, 0, 0.7232], ["F", "4e", 0.5, 0.1937, 0.0072], ["F", "8f", 0.1698, 0.1949, 0.0038]], "relaxed_in": "r²SCAN+U (U = 2.3 eV on Co)", "starting_structure": "a calculated one from the Materials Project"}, "ground_state": {"method": "r²SCAN+U", "program": "our DFT code", "energy_above_hull_meV_per_atom": 44, "magnetic_order": "ferrimagnetic", "kind_of_order_is_decided_in_this_method": false}, "run_times": {"this_property": ["Our DFT code, r²SCAN+U single point with Bader charges (18 atoms, 196 k-points, spin-polarised): 79 s on 16 vCPUs (Intel Xeon)."]}}